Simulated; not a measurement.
{"formula": "Ra2LaWO6", "space_group": "R-3m", "property": "effective masses", "method": {"name": "r²SCAN+U without spin–orbit coupling or phonons, as the bare bands' conductivity masses, averaged over each edge's carriers at 300 K", "program": "The DFT code and BoltzTraP2 26.3.1"}, "notes": ["A carrier's mass is the harmonic mean over directions.", "The distance to the next band is the least at one k-point, among the states within 0.1 eV of the edge.", "The masses are averaged over magnetic domains.", "Spin–orbit coupling on its heavy atoms can change the masses markedly.", "The moments are held in their order, which a real crystal may have lost at 300 K. Another order, even of nearly the same energy, can halve or double a heavy mass.", "These masses can depend strongly on the U, and with the same U two codes differed by a quarter in one of our tests. Real carriers in such a crystal may hop as small polarons, which are left out.", "The remaining notes are on the crystal's structure and ground state.", "Nearly all the compounds of Ra from which the hull is built are copies of like elements' compounds, so a missing competing phase is likelier than usual.", "The gap in r²SCAN+U may be too narrow, but a U on Mo or W can also open a gap in a crystal that is really a metal.", "The magnetic orders were compared without spin–orbit coupling, which is strong on W, and can change which is lowest.", "r²SCAN+U can choose the wrong magnetic order, or give one to a crystal that really has none.", "A U can give moments to a compound with one d electron that really has none, as it does the metal SrVO₃, and VO₂, whose ions really pair.", "With a U, an order of the d orbitals can distort a crystal far more than it really does."], "caution": "Some of these results are doubtful; see the notes after them.", "values": {"electron_mass_mₑ": 1.5, "electron_masses_by_direction_mₑ": {"in the ab plane": 1.5, "along c": 1.3}, "electron_density_of_states_mass_mₑ": 2.6, "effective_density_of_conduction_states_at_300_K_per_cm3": 1.1e+20, "distance_to_the_next_conduction_band_of_its_spin_eV": 0.0, "hole_mass_mₑ": 4.0, "hole_masses_by_direction_mₑ": {"in the ab plane": 4.5, "along c": 3.3}, "hole_density_of_states_mass_mₑ": 6.2, "effective_density_of_valence_states_at_300_K_per_cm3": 3.9e+20, "distance_to_the_next_valence_band_of_its_spin_eV": 2.44}, "structure": {"cell": {"a": 6.209, "c": 14.913}, "sites": [["Ra", "6c", 0, 0, 0.2514], ["La", "3a", 0, 0, 0], ["W", "3b", 0, 0, 0.5], ["O", "18h", 0.1528, 0.8472, 0.5746]], "relaxed_in": "r²SCAN+U (U = 3 eV on W)", "starting_structure": "a guess, made by putting other elements into another crystal's structure, with its cell estimated from like compounds, by learned potentials and a fit to DFT's volumes"}, "ground_state": {"method": "r²SCAN+U", "program": "dft", "energy_above_hull_meV_per_atom": 8, "magnetic_order": "antiferromagnetic", "kind_of_order_is_decided_in_this_method": false}, "notes_on_the_results": {"notes": ["Two bands of one spin meet at the conduction bottom, to within 5 meV.", "The magnetic cell is twice as large as the crystal's primitive cell. That folds the bands, so the next band can be the same one, brought from another wavevector.", "The remaining notes are on the crystal's structure and ground state.", "The crystal's relaxation began in space group Fm-3m with 10 atoms in the primitive cell, and didn't keep that symmetry.", "The lowest calculated mixture of competing phases rests on the fitted energy of W, with which that metal's compounds are usually off by 0.1 eV for each of its atoms, and seldom by over 0.3. Alloys and other metal-rich compounds of W are left out in r²SCAN+U, and one of them might lower the mixture.", "The magnetic order is undecided, since the lowest states are too close to rank with confidence.", "The gap depends on the order: in r²SCAN+U and on the same k-points, another state, with a net moment of 1.0 μB per formula unit, has a gap that is 0.17 eV narrower."], "on_the_method": {"known_error": "We have no test on magnets or on bands as narrow as its holes', whose masses depend strongly on the functional and the U, and whose real carriers often hop as small polarons."}}, "run_times": {"this_property": ["r²SCAN+U single point with band energies, 6 runs (20 atoms, 108 k-points, spin-polarised): from 23 s (bands at 1 k-point) to 4.2 min (bands at 320 k-points) on 16 vCPUs (Intel Xeon), summing to 13 min.", "BoltzTraP2, band interpolation and Boltzmann transport (20 atoms, 8 bands, 556 irreducible k-points): 6 s on 4 vCPUs (AMD EPYC).", "Together these used 3.4 vCPU-hours."]}}